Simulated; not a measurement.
{"formula": "Zn2InPN4", "space_group": "Pmn2_1", "property": "Seebeck coefficient against doping and temperature", "of": {"carriers": "holes"}, "method": {"name": "Boltzmann equation at a constant relaxation time, on HSE06's bands with spin–orbit coupling, as our own script fitted them to its levels and r²SCAN's", "program": "The DFT code and BoltzTraP2 26.3.1"}, "notes": ["BoltzTraP2 interpolated the bands from 199 k-points that symmetry leaves distinct, and misses further points near the edges by about 1 meV.", "Each mass is that of one parabolic band with as many holes and the same conductivity or Seebeck coefficient.", "The values without an axis are for grains of all orientations side by side.", "While one sign of carrier conducts, the coefficient depends on how the relaxation time changes with energy, and not on its length. The second set of values has scattering in proportion to the density of states, which in doped crystals missed measurements by more, nearly always falling short, and sometimes had the wrong sign.", "The highest power factor is sought among the dopings of 10¹⁷ to 10²¹ per cm³ that give the coefficient the carriers' own sign, and leave the Fermi level within 0.5 eV of the gap.", "Doping only moves the Fermi level in the static crystal's bands, which is crude at 10²¹ per cm³. Phonon drag and polarons are left out, and whether the crystal can be so doped or so heated isn't calculated.", "The remaining notes are on the crystal's structure and ground state.", "The gap in r²SCAN is typically 20 to 30% too narrow, by our tests."], "caution": "Some of these results are doubtful; see the notes after them.", "values": {"net_doping_per_cm3": [1e+18, 1e+19, 1e+20, 1e+21], "seebeck_coefficient_microvolt_per_K": {"300 K": [590, 393, 207, 59], "600 K": [679, 481, 285, 105], "900 K": [726, 528, 330, 144]}, "seebeck_coefficient_with_scattering_by_density_of_states_microvolt_per_K": {"300 K": [507, 312, 143, 42], "600 K": [620, 423, 232, 72], "900 K": [674, 476, 280, 98]}, "seebeck_coefficient_by_axis_microvolt_per_K": {"a": {"300 K": [600, 403, 215, 62], "600 K": [684, 486, 289, 104], "900 K": [723, 525, 327, 133]}, "b": {"300 K": [554, 357, 169, 14], "600 K": [628, 430, 234, 59], "900 K": [692, 494, 299, 141]}, "c": {"300 K": [589, 393, 211, 69], "600 K": [695, 497, 302, 131], "900 K": [756, 558, 361, 180]}}, "conductivity_over_relaxation_time_1e18_per_ohm_m_s": {"300 K": [0.025, 0.25, 2.4, 19], "600 K": [0.021, 0.21, 2.0, 17], "900 K": [0.018, 0.18, 1.7, 15]}, "conductivity_over_relaxation_time_by_axis_1e18_per_ohm_m_s": {"a": {"300 K": [0.05, 0.5, 4.9, 43], "600 K": [0.045, 0.45, 4.4, 38], "900 K": [0.038, 0.38, 3.7, 32]}, "b": {"300 K": [0.013, 0.13, 1.2, 4.6], "600 K": [0.0079, 0.079, 0.73, 3.9], "900 K": [0.0054, 0.054, 0.51, 3.5]}, "c": {"300 K": [0.011, 0.11, 1.1, 9.7], "600 K": [0.01, 0.1, 1.0, 9.5], "900 K": [0.0097, 0.097, 0.96, 9.2]}}, "fermi_level_below_the_valence_band_top_eV": {"300 K": [-0.11, -0.05, 0.02, 0.15], "600 K": [-0.28, -0.16, -0.03, 0.14], "900 K": [-0.47, -0.3, -0.11, 0.11]}, "conductivity_mass_in_electron_masses": {"300 K": [1.1, 1.1, 1.2, 1.5], "600 K": [1.3, 1.3, 1.4, 1.6], "900 K": [1.6, 1.6, 1.6, 1.9]}, "seebeck_mass_in_electron_masses": {"300 K": [2.1, 2.1, 2.2, 2.0], "600 K": [2.1, 2.1, 2.1, 1.9], "900 K": [2.0, 2.0, 2.0, 1.9]}, "highest_power_factor_over_relaxation_time_1e10_W_per_m_K2_s": {"300 K": 11, "600 K": 23, "900 K": 32}, "doping_at_that_power_factor_per_cm3": {"300 K": 2e+20, "600 K": 4e+20, "900 K": 7e+20}, "seebeck_coefficient_at_that_power_factor_microvolt_per_K": {"300 K": 146, "600 K": 167, "900 K": 176}, "gap_of_these_bands_eV": 2.82}, "structure": {"cell": {"a": 6.389, "b": 5.513, "c": 5.226}, "sites": [["Zn", "4b", 0.2477, 0.1694, 0], ["In", "2a", 0, 0.3476, 0.4986], ["P", "2a", 0, 0.6806, 0.0015], ["N", "2a", 0, 0.3912, 0.9101], ["N", "2a", 0, 0.6958, 0.3169], ["N", "4b", 0.2095, 0.8222, 0.8866]], "relaxed_in": "r²SCAN", "starting_structure": "a calculated one from the Alexandria database"}, "ground_state": {"method": "r²SCAN", "program": "dft", "energy_above_hull_meV_per_atom": 0, "magnetic_order": "none"}, "notes_on_the_results": {"notes": ["The bands are r²SCAN's, corrected by a fit to HSE06's own levels at 40 k-points. Near the edges the fit misses a point that is left out of it by about 1 meV, on average.", "The bands have a gap of 2.82 eV, against a gap of 1.85 eV in r²SCAN with spin–orbit coupling.", "Within 0.3 eV of their top, the valence bands have maxima at the zone-boundary point k = (0, 0.5, 0) (one valley) and at Γ (one valley, 0.02 eV lower). Here k is in the reciprocal axes of the conventional cell. Valleys with a barrier of under 15 meV between them count as one."], "on_the_method": {"known_error": "In our only tests with gaps over 1 eV in r²SCAN, on three oxides and TiCoSb, whose gaps reach 2.2 eV, it fell short of all 14 measured coefficients, typically by a third."}}, "run_times": {"this_property": ["r²SCAN+SOC single point with band energies, 5 runs (16 atoms, 48 k-points): from 17 s (bands at 11 k-points) to 47 s (bands at 101 k-points) on 16 vCPUs (AMD EPYC), summing to 2.5 min.", "Gaussian-process model of a hybrid's correction to the bands, 3 runs: 1 to 2 s each on 4 vCPUs (AMD EPYC), summing to 5 s.", "HSE06+SOC single point with band energies, 2 runs (16 atoms, 24 k-points, light settings): 3.6 min (bands at 12 k-points) and 4.8 min (bands at 18 k-points) on 16 vCPUs (AMD EPYC).", "BoltzTraP2, band interpolation and Boltzmann transport (16 atoms, 14 bands, 199 irreducible k-points): 6 s on 4 vCPUs (AMD EPYC).", "BoltzTraP2, band interpolation and search for valleys (16 atoms, 14 bands, 199 irreducible k-points): 2 s on 4 vCPUs (AMD EPYC).", "Together these used 2.9 vCPU-hours."]}}